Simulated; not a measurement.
{"title": "SiH₃* + H* → SiH₄(g), at an adatom and the nearest rest atom (N–SiH₃ and In–H) on otherwise H-covered InN(0001)-2×2 with N adatoms", "sort": "recombinative desorption", "process": "epitaxy on InN from the vapour, or its doping, pretreatment or contamination", "equation": "SiH₃* + H* → SiH₄(g)", "surface": "H-covered InN(0001)-2×2 with N adatoms: the face that ends in In, with one adatom over a hollow and one rest atom in each 2×2 unit. Each dangling bond bears H, except at the reacting site. The site is an adatom and the nearest rest atom (N and In), of which the first bears SiH₃ and the second H. In the equation, * marks a group on the surface.", "series": [{"series": "recombinative desorption, as the crystal changes (reaction: SiH₃* + H* → SiH₄(g); face: (0001)-2×2 with N adatoms; cover of the other sites: H; site: an adatom and the nearest rest atom)", "what_changes": "the crystal", "here": "InN, at an adatom and the nearest rest atom (N–SiH₃ and In–H)"}, {"series": "recombinative desorption, as the reaction changes (crystal: InN; face: (0001)-2×2 with N adatoms; cover of the other sites: H; site: an adatom and the nearest rest atom)", "what_changes": "the reaction", "here": "SiH₃* + H* → SiH₄(g), at an adatom and the nearest rest atom (N–SiH₃ and In–H)"}, {"series": "recombinative desorption, as the face changes (reaction: SiH₃* + H* → SiH₄(g); crystal: InN; cover of the other sites: H)", "what_changes": "the face", "here": "(0001)-2×2 with N adatoms, at an adatom and the nearest rest atom (N–SiH₃ and In–H)"}], "method": {"slab": "The slab has 8 atomic layers, and was built at the bulk's r²SCAN+rVV10 lattice constants. Its lowest two layers are held, as is the underside's ending of H on three dangling bonds in four and BF₃ on the fourth. The top's reconstruction and cover were chosen, and weren't tested against others. For this record DFT relaxed all but the 45 held atoms of the slab's 129 (In₄₈B₃SiN₅₁H₁₇F₉), in a periodic cell of 12.25 by 12.25 Å at 120° (1.30 nm²) that is 27.5 Å high.", "dft": "Plane-wave PAW DFT in our DFT code, with a cutoff of 570 eV (around which the plane waves fade out), a 2×2 mesh of k-points shifted from Γ by 0.5 and 0.5 of a step, Gaussian smearing of 0.02 eV and a dipole correction. Each gas is one molecule in a box, at the same cutoff. Structures were converged on r²SCAN+rVV10's own forces, to 0.03 eV/Å unless a doubt says otherwise, by our optimiser, in which a learned potential only chooses the next point. Each energy is then a single point with a search for lower electronic states, magnetic ones included. The values in HSE06-D3(BJ), rev-vdW-DF2 and RPBE are such single points on r²SCAN+rVV10's structures, and not those methods' own minima or saddles. RPBE has no dispersion term, so can put a state that dispersion binds, as it does a large adsorbed molecule, far too high.", "search": "Paths were searched with the potential PET-MAD (PET-MAD-S 1.6, learned from r²SCAN without spin), with D3(BJ) added. From 1 choice of reacting atoms it relaxed 96 poses with the bonds half made, tried to climb from 2 of them to saddles, and drove the bonds from 10 other starts, and found 6 paths, repeats included. 3 of the lowest paths were then tried in DFT. The record gives one that runs downhill from the gas if there is one, and otherwise the lowest, preferring those without side reactions. Each saddle has a negative curvature in DFT, and was followed down on both sides. A lower path, or another reaction altogether, may exist.", "zero_point_terms": "They are harmonic, from the vibrations of 13 atoms at and around the reacting bonds, with all the others held. Each is for r²SCAN+rVV10's own states, and needn't suit a method whose value is between others.", "warnings": "The optimiser's points go through the program's interface for dynamics, which can warn of a trajectory's energy whenever the search jumps to an unrelated structure. A real change of electronic state at a given structure shows against its single point, and is then listed as a doubt."}, "known_errors": ["This sort of step missed our check against measurements. Against 6 measured barriers to the desorption of H₂ from Si, Ge and diamond, and of HCl and HBr from Ge, with zero-point terms added and the lowest of our mechanisms for each, r²SCAN+rVV10 was off by 0.33 eV on average (15% of their mean size), and too high in 4. On the same structures the error was 0.34 eV (15%) in HSE06-D3(BJ), 0.43 eV (19%) in rev-vdW-DF2, 0.49 eV (21%) in RPBE. Of 8 differences over 0.3 eV between those cases, r²SCAN+rVV10 had the right sign in 8, and was off by 0.63 eV (39%) on average. Most of the references rest on desorption peaks with an assumed prefactor, and are uncertain by about 15%. The largest misses, on diamond, are each for one mechanism. ", "In 94 random steps of this kind, a second search with two to four times the tries found a path more than 0.1 eV lower, or one with no barrier, in 6, where barriers averaged 1.0 eV. Six slower ones hadn't ended, and neither search can find a mechanism that wasn't among its routes.", "On our structures, mostly of non-metals, VASP's single points repeated 133 of r²SCAN+rVV10's barriers to 0.008 eV on average (1% of their mean size), and 159 reaction energies to 0.012 eV (1%). A finer k-mesh moved such values by under 0.01 eV on average (under 1%), and by 0.17 eV at most.", "Energies are electronic ones, extrapolated to no smearing, with no zero-point, thermal or entropy terms and no spin–orbit coupling. They hold for this slab and coverage, and the slab's size wasn't varied for this case."], "doubts": ["Some of these results are doubtful; see the notes after them."], "reacting_bonds": {"site_and_mechanism": "the two groups join and leave", "bonds_to_form": ["Si126–H125"], "bonds_to_break": ["N119–Si126", "In3–H125"]}, "outcome": "One saddle was found on the path. The path's largest rise is from the surface before the step to the products apart.", "values": [{"quantity": "barrier", "definition": "The energy of the saddle less that of the surface before the step.", "eV": {"r²SCAN+rVV10": 2.81, "HSE06-D3(BJ)": 2.95, "rev-vdW-DF2": 2.54, "RPBE": 2.47}, "agreement": "The slab's 3 methods with dispersion span 0.41 eV, or 15% of r²SCAN+rVV10's value.", "zero_point_term_to_add_eV": {"r²SCAN+rVV10": 0.0}}, {"quantity": "reverse barrier", "definition": "The energy of the saddle less that of the path's end.", "eV": {"r²SCAN+rVV10": 0.01, "HSE06-D3(BJ)": -0.01, "rev-vdW-DF2": 0.02, "RPBE": 0.01}, "agreement": "The slab's 3 methods with dispersion lie on both sides of zero, and span 0.03 eV.", "zero_point_term_to_add_eV": {"r²SCAN+rVV10": 0.0}}, {"quantity": "largest rise", "definition": "Each method's own largest rise from one state to a later one, between the reactants and the products, among the states that it calculated. In r²SCAN+rVV10 it's from the surface before the step to the products apart.", "eV": {"r²SCAN+rVV10": 3.22, "HSE06-D3(BJ)": 3.48, "rev-vdW-DF2": 2.85, "RPBE": 2.47}, "agreement": "The slab's 3 methods with dispersion span 0.63 eV, or 20% of r²SCAN+rVV10's value.", "zero_point_term_to_add_eV": {"r²SCAN+rVV10": -0.03}}, {"quantity": "reaction energy", "definition": "The energy of the products apart less that of the surface before the step. It's negative where the step releases energy. The surface after is the lowest of 2 relaxed forms.", "eV": {"r²SCAN+rVV10": 3.22, "HSE06-D3(BJ)": 3.48, "rev-vdW-DF2": 2.85, "RPBE": 2.39}, "agreement": "The slab's 3 methods with dispersion agree on the sign, and span 0.63 eV, or 20% of r²SCAN+rVV10's value. RPBE, without dispersion, has the same sign as r²SCAN+rVV10.", "zero_point_term_to_add_eV": {"r²SCAN+rVV10": -0.03}}, {"quantity": "reaction energy before anything leaves", "definition": "The energy of the path's end less that of the surface before the step.", "eV": {"r²SCAN+rVV10": 2.8, "HSE06-D3(BJ)": 2.96, "rev-vdW-DF2": 2.52, "RPBE": 2.46}, "agreement": "The slab's 3 methods with dispersion agree on the sign, and span 0.44 eV, or 16% of r²SCAN+rVV10's value. RPBE, without dispersion, has the same sign as r²SCAN+rVV10.", "zero_point_term_to_add_eV": {"r²SCAN+rVV10": 0.0}}, {"quantity": "desorption energy of what leaves", "definition": "The energy of the products apart less that of the path's end. It includes the surface's relaxation afterwards, and no barrier to it was searched for.", "eV": {"r²SCAN+rVV10": 0.43, "HSE06-D3(BJ)": 0.52, "rev-vdW-DF2": 0.33, "RPBE": -0.06}, "agreement": "The slab's 3 methods with dispersion agree on the sign, and span 0.19 eV, or 44% of r²SCAN+rVV10's value. RPBE, without dispersion, has the opposite sign to r²SCAN+rVV10.", "zero_point_term_to_add_eV": {"r²SCAN+rVV10": -0.03}}], "rate_constants": {"about": "log₁₀ of rates in s⁻¹ over one saddle at one site, by harmonic transition-state theory. Each takes its method's energies, and r²SCAN+rVV10's quantum vibrations of the atoms that the zero-point terms cover, with those under 50 cm⁻¹ raised to that. The spread is that of the methods with dispersion. It isn't the whole error, since tunnelling, other paths, anharmonic motion and the other atoms' entropy are left out. None is given where a barrier is too low for the theory, or from a molecule that the method binds by under 3kT. They haven't been checked against measurements, and aren't rates of growth or etching.", "tables": [{"of": "From the surface before the step over the saddle. The products lie above this saddle, so the whole step can be far slower.", "rates": [{"celsius": 400, "log10_per_second": {"r²SCAN+rVV10": -8.0, "HSE06-D3(BJ)": -9.2, "rev-vdW-DF2": -6.1, "RPBE": -5.5}, "spread_in_decades": 3.1}, {"celsius": 550, "log10_per_second": {"r²SCAN+rVV10": -4.2, "HSE06-D3(BJ)": -5.1, "rev-vdW-DF2": -2.6, "RPBE": -2.1}, "spread_in_decades": 2.5}, {"celsius": 700, "log10_per_second": {"r²SCAN+rVV10": -1.5, "HSE06-D3(BJ)": -2.3, "rev-vdW-DF2": -0.2, "RPBE": 0.2}, "spread_in_decades": 2.1}]}]}, "notes": ["The path was built on another form of the surface, to which the potential relaxed it. In DFT that lies 0.03 eV below the prepared one, whose place it takes as the reference."], "states": {"about": "All of these are r²SCAN+rVV10's, unless a key names another method. An atom's number is its place in the cell, and a bonded neighbour is any atom within about 1.3 times the sum of the covalent radii, which at a saddle can be a mere contact. Energies count from the surface before the step, with any arriving gas far away. An imaginary wavenumber is from DFT's curvature along a direction that the optimiser's model gave, so its size is a lower limit. Stiff vibrations are the harmonic ones above 1300 cm⁻¹, of the atoms around the reacting bonds alone. A slab's gap and edges are those of the whole thin slab at its k-points, surface states and underside included, so they aren't the material's own. Those points omit Γ, so they can overstate even the slab's gap, and serve only to compare states. Where a molecule has no bound empty level, its LUMO is a state of its box. The dipole is the whole cell's, and is positive where its positive end is on top.", "in_order": [{"state": "the surface before the step", "is": "a minimum", "energy_eV": 0.0, "lengths_Å": {"Si126–H125": 4.31, "N119–Si126": 1.72, "In3–H125": 1.75}, "stiff_vibrations_per_cm": [1683, 2155, 2156, 2168], "bonded_neighbours_Å": {"In3": "H125 1.75, N13 2.15, N15 2.15, N17 2.15", "N119": "Si126 1.72, In10 2.28, In6 2.28, In7 2.28", "H125": "In3 1.75", "Si126": "H128 1.49, H127 1.49, H129 1.49, N119 1.72"}, "bader_charges_e": {"In3": 1.41, "N119": -1.83, "H125": -0.39, "Si126": 2.89}, "gap_eV": {"r²SCAN+rVV10": 1.17, "HSE06-D3(BJ)": 1.78}, "band_edges_from_the_vacuum_eV": {"r²SCAN+rVV10": {"highest_filled": -5.64, "lowest_empty": -4.47}, "HSE06-D3(BJ)": {"highest_filled": -6.03, "lowest_empty": -4.25}}, "dipole_e_Å": 1.49}, {"state": "the path's start", "is": "a minimum", "energy_eV": 0.0, "lengths_Å": {"Si126–H125": 4.29, "N119–Si126": 1.72, "In3–H125": 1.75}}, {"state": "the saddle", "is": "a saddle", "energy_eV": 2.81, "lengths_Å": {"Si126–H125": 1.5, "N119–Si126": 2.76, "In3–H125": 2.87}, "angles_deg": {"N119–Si126–H125": 75, "In3–H125–Si126": 146}, "imaginary_wavenumber_per_cm": 44, "stiff_vibrations_per_cm": [2076, 2132, 2182, 2280], "bonded_neighbours_Å": {"In3": "N17 2.06, N15 2.08, N13 2.08", "N119": "In7 2.19, In6 2.20, In10 2.22", "H125": "Si126 1.50", "Si126": "H127 1.47, H129 1.49, H128 1.50, H125 1.50"}, "bader_charges_e": {"In3": 1.46, "N119": -1.31, "H125": -0.72, "Si126": 2.76}, "gap_eV": {"r²SCAN+rVV10": 0.39, "HSE06-D3(BJ)": 0.85}, "dipole_e_Å": 1.57}, {"state": "the path's end", "is": "a minimum", "energy_eV": 2.8, "lengths_Å": {"Si126–H125": 1.5, "N119–Si126": 3.17, "In3–H125": 2.65}, "stiff_vibrations_per_cm": [2106, 2196, 2210, 2292], "bonded_neighbours_Å": {"In3": "N17 2.06, N15 2.08, N13 2.08", "N119": "In7 2.19, In6 2.20, In10 2.22", "H125": "Si126 1.50", "Si126": "H127 1.47, H129 1.48, H128 1.49, H125 1.50"}, "bader_charges_e": {"In3": 1.47, "N119": -1.3, "H125": -0.72, "Si126": 2.76}, "gap_eV": {"r²SCAN+rVV10": 0.33, "HSE06-D3(BJ)": 0.78}, "dipole_e_Å": 1.7}, {"state": "the surface after the step", "is": "a minimum", "bonded_neighbours_Å": {"In3": "N17 2.06, N15 2.07, N13 2.07", "N119": "In7 2.20, In6 2.20, In10 2.21"}, "bader_charges_e": {"In3": 1.45, "N119": -1.26}, "gap_eV": {"r²SCAN+rVV10": 0.08, "HSE06-D3(BJ)": 0.66}, "band_edges_from_the_vacuum_eV": {"HSE06-D3(BJ)": {"highest_filled": -4.83, "lowest_empty": -4.17}}, "dipole_e_Å": 1.65}, {"state": "the leaving gas", "is": "a molecule of SiH₄", "lengths_Å": {"Si126–H125": 1.48}, "stiff_vibrations_per_cm": [2238, 2242, 2243, 2243], "bonded_neighbours_Å": {"H125": "Si126 1.48", "Si126": "H127 1.48, H128 1.48, H125 1.48, H129 1.48"}, "bader_charges_e": {"H125": -0.69, "Si126": 2.77}, "homo_lumo_gap_eV": {"r²SCAN+rVV10": 8.81, "HSE06-D3(BJ)": 9.0}}]}, "structures": {"about": "Positions in Å of the reacting groups and the atoms that hold them, with the vacuum along +z. The slab is periodic in its plane, so two bonded atoms may be printed a cell apart. The minima and saddles are r²SCAN+rVV10's.", "the path's start": "In3 1.02 1.76 17.31; In6 4.00 3.69 17.28; In7 1.19 5.31 17.28; In10 4.00 6.94 17.28; N13 2.02 0.05 16.47; N15 -0.97 1.77 16.47; N17 2.01 3.49 16.48; N119 3.07 5.31 18.58; H125 1.01 1.75 19.06; Si126 3.06 5.31 20.30; H127 2.36 6.51 20.86; H128 2.37 4.11 20.85; H129 4.44 5.31 20.86", "the saddle": "In3 1.03 1.78 16.81; In6 4.01 3.72 17.36; In7 1.22 5.33 17.38; In10 3.97 6.88 17.42; N13 2.03 0.00 16.47; N15 -1.02 1.76 16.47; N17 2.04 3.53 16.42; N119 3.03 5.25 18.61; H125 1.45 3.09 19.33; Si126 2.40 3.31 20.47; H127 2.22 4.57 21.22; H128 2.01 2.21 21.41; H129 3.79 2.95 20.08", "the path's end": "In3 1.03 1.78 16.81; In6 4.01 3.73 17.37; In7 1.22 5.33 17.39; In10 3.97 6.88 17.41; N13 2.03 0.00 16.47; N15 -1.02 1.76 16.46; N17 2.04 3.53 16.42; N119 3.04 5.26 18.62; H125 1.23 2.77 19.25; Si126 2.15 2.82 20.44; H127 2.00 4.08 21.19; H128 1.72 1.68 21.30; H129 3.53 2.53 19.98"}, "notes_on_the_results": {"doubts": ["The single point of the surface after the step has a force of 0.10 eV/Å, where the run that made its structure had 0.01."]}, "run_times": ["relaxations with the learned potential PET-MAD and D3(BJ) (129 atoms): 46 s on 8 vCPUs (AMD EPYC).", "search for the step's paths with the learned potential PET-MAD and D3(BJ) (129 atoms): 2,876 s on 16 vCPUs (Intel Xeon).", "r²SCAN+rVV10 relaxation in our DFT code, with the learned potential PET-MAD choosing the steps, 4 runs (124 to 129 atoms): 79 to 491 s each on 16 vCPUs (AMD EPYC, Intel Xeon).", "r²SCAN+rVV10 single point in our DFT code, with a search for lower electronic states, 8 runs (124 to 129 atoms): 296 to 1,946 s each on 16 vCPUs (AMD EPYC, AMD EPYC 9755, Intel Xeon, Intel Xeon 6975P-C).", "r²SCAN+rVV10 search for saddles and their ends in our DFT code, with the learned potential PET-MAD choosing the steps (129 atoms): 1,626 s on 16 vCPUs (AMD EPYC).", "r²SCAN+rVV10 relaxation of a molecule in our DFT code, with the learned potential PET-MAD choosing the steps (5 atoms): 19 s on 8 vCPUs (AMD EPYC).", "r²SCAN+rVV10 single point of a molecule in our DFT code, with a search for lower electronic states (5 atoms): 33 s on 8 vCPUs (AMD EPYC 9755).", "rev-vdW-DF2 single point of a molecule in our DFT code, with a search for lower electronic states (5 atoms): 14 s on 8 vCPUs (AMD EPYC 9755).", "RPBE single point of a molecule in our DFT code, with a search for lower electronic states (5 atoms): 8 s on 8 vCPUs (AMD EPYC 9755).", "HSE06-D3(BJ) single point of a molecule in our DFT code, with a search for lower electronic states (5 atoms): 15 s on 8 vCPUs (AMD EPYC 9755).", "rev-vdW-DF2 single point in our DFT code, with a search for lower electronic states (129 atoms): 160 s on 16 vCPUs (AMD EPYC).", "RPBE single point in our DFT code, with a search for lower electronic states (129 atoms): 151 s on 16 vCPUs (AMD EPYC).", "HSE06-D3(BJ) single point in our DFT code, with a search for lower electronic states (129 atoms): 30 s on one H100.", "rev-vdW-DF2 single points on 3 structures in our DFT code, with a search for lower electronic states (129 atoms): 897 s on 16 vCPUs (AMD EPYC).", "RPBE single points on 3 structures in our DFT code, with a search for lower electronic states (129 atoms): 983 s on 16 vCPUs (AMD EPYC).", "HSE06-D3(BJ) single points on 3 structures in our DFT code, with a search for lower electronic states (129 atoms): 110 s on one H100.", "r²SCAN+rVV10 force constants by finite differences in our DFT code, 4 runs (124 to 129 atoms): 743 to 2,487 s each on 16 vCPUs (AMD EPYC, AMD EPYC 9755).", "r²SCAN+rVV10 force constants by finite differences in our DFT code (5 atoms): 112 s on 8 vCPUs (AMD EPYC 9755)."]}